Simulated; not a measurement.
{"formula": "BaNiIn4", "space_group": "Pmma", "property": "Bader charges", "method": {"name": "r²SCAN, with Bader's analysis of the density", "program": "our DFT code", "known_error": "In our tests on over 100 crystals, our DFT code's and VASP's mean charges of an element differed by 0.01 e in the median, and by about 0.3 e at most, in perchlorates, where our DFT code's match a calculation with all the electrons."}, "notes": ["Sites are numbered by element in the order of the structure's list, and are given only where an element's atoms differ by 0.05 e or more.", "A Bader charge is not an oxidation state: in a salt it's usually smaller, and in an alloy it also counts how the atoms share the space.", "Our own script averages the atoms' charges, and gives any maximum of the density on a bond between two like atoms of a non-metal or metalloid to those atoms.", "Electrons between the atoms, as in an electride, count as an atom's unless the density has a maximum there."], "values": {"mean_charges_e": {"Ba": 1.2, "Ni": -0.59, "In": -0.15}, "charges_of_unlike_sites_e": {"In1": 0.06, "In2": -0.15, "In3": -0.26}, "mean_basin_volumes_Å3": {"Ba": 29.3, "Ni": 17.1, "In": 26.7}}, "structure": {"cell": {"a": 8.546, "b": 4.331, "c": 8.285}, "sites": [["Ba", "2e", 0.25, 0, 0.4069], ["Ni", "2e", 0.25, 0, 0.8368], ["In", "2a", 0, 0, 0], ["In", "2f", 0.25, 0.5, 0.0627], ["In", "4j", 0.0725, 0.5, 0.7238]], "relaxed_in": "r²SCAN", "starting_structure": "a calculated one from the Alexandria database"}, "ground_state": {"method": "r²SCAN", "program": "our DFT code", "energy_above_hull_meV_per_atom": 66, "magnetic_order": "none"}, "run_times": {"this_property": ["Our DFT code, r²SCAN single point with Bader charges (12 atoms, 300 k-points): 10 s on 16 vCPUs (AMD EPYC)."]}}